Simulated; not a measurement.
{"formula": "BiZnO3", "space_group": "R3", "property": "orbital make-up of the electronic states", "method": {"name": "r²SCAN, with Löwdin's projections of the states", "program": "our DFT code", "known_error": "In our tests on 61 crystals, our DFT code and VASP agreed within 0.05 eV on a centre and 1 point on a share nine times in ten, but another choice of orbitals often changes a share by 10 to 60% of itself, and typically moves a centre by 0.1 eV, or by 0.3 for an early metal's d and 0.7 for a metal's p."}, "notes": ["Our DFT code projects the states on free atoms' orbitals, made orthogonal by Löwdin's method, and our own script averages over energy, so counts and shares are approximate.", "A shell's centre is the mean energy of the middle 80% of its filled states, over all its element's atoms, and its marks are the means around their 10% and 90% points. Its count includes its share of the bonds, so a formally empty shell has one too.", "What a shell has below the lowest energy that is counted, as in the 2s bands of N, O and F, is left out, so its count can be short.", "In our tests against measurement (in arXiv:1505.05245 and arXiv:2007.11150), r²SCAN put the d states of Zn and Cd 1.6 to 3.2 eV too high.", "Energies are from the valence-band top, and states are counted down to −12 eV, or −17 for Bi 6s and Zn 3d. A shell may have gaps between its marks, so its centre is a mean and needn't be a level. Weight in a distant band can pull a mark far out, and the centre too.", "The shares of the highest filled and the lowest empty state are means over any states that are degenerate with them. Those within 0.3 eV can differ, since a flatter band nearby can outweigh that state.", "The rest of the states lies in shells that aren't named, such as most elements' outer s, or in no orbital, as between the atoms. Most metals' empty p shells aren't projected on, so their neighbours' counts and shares take in part of that weight.", "These states are calculated without spin–orbit coupling, which would split Bi 6p.", "The remaining notes are on the crystal's structure and ground state.", "The gap of an oxide of Zn, Cd, In or tetravalent Sn in r²SCAN is often half the real one."], "caution": "The crystal's structure or ground state is in some doubt; see the notes after the results.", "structure": {"cell": {"a": 5.568, "c": 14.167}, "sites": [["Bi", "3a", 0, 0, 0], ["Bi", "3a", 0, 0, 0.2759], ["Zn", "3a", 0, 0, 0.4895], ["Zn", "3a", 0, 0, 0.771], ["O", "9b", 0.0138, 0.3126, 0.8756], ["O", "9b", 0.0292, 0.6181, 0.0458]], "relaxed_in": "r²SCAN", "starting_structure": "a calculated one from the Alexandria database"}, "values": {"filled_shells": {"Bi 6s": {"electrons_per_atom": 1.4, "centre_eV": -9.12, "lower_mark_eV": -10.3, "upper_mark_eV": -1.6}, "Bi 6p": {"electrons_per_atom": 1.2, "centre_eV": -4.52, "lower_mark_eV": -6.3, "upper_mark_eV": -2.5}, "Zn 3d": {"electrons_per_atom": 9.9, "centre_eV": -5.07, "lower_mark_eV": -5.9, "upper_mark_eV": -3.2}, "O 2p": {"electrons_per_atom": 5.1, "centre_eV": -3.1, "lower_mark_eV": -6.3, "upper_mark_eV": -1.1}}, "shares_within_0.3_eV_of_the_valence_band_top_percent": {"O 2p": 78, "Bi 6s": 17, "Zn 3d": 3, "Bi 6p": 1, "the rest": 2}, "shares_within_0.3_eV_of_the_conduction_band_bottom_percent": {"O 2p": 59, "Bi 6s": 25, "Bi 6p": 2, "the rest": 13}, "shares_of_the_highest_filled_state_percent": {"O 2p": 78, "Bi 6s": 17, "Zn 3d": 2, "the rest": 2}, "shares_of_the_lowest_empty_state_percent": {"O 2p": 59, "Bi 6s": 24, "Bi 6p": 4, "the rest": 13}}, "ground_state": {"method": "r²SCAN", "program": "our DFT code", "energy_above_hull_meV_per_atom": 116, "magnetic_order": "none"}, "notes_on_the_results": {"notes": ["The remaining notes are on the crystal's structure and ground state.", "Another structure of this formula, one from the Materials Project in space group P2_1/c, lies 21 meV per atom below the crystal."]}, "run_times": {"this_property": ["Our DFT code, r²SCAN single point with density of states (10 atoms, 7×7×7 k-mesh, 12×12×12 k-mesh for the density of states): 21 s on 16 vCPUs (AMD EPYC)."]}}